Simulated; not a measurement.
{"formula": "Nb5Ga4", "space_group": "P6_3/mcm", "property": "electric field gradients and quadrupole couplings", "method": {"name": "r²SCAN", "program": "dft", "known_error": "In our tests on 74 crystals, 83 quadrupole couplings of various elements lay typically 10% from the measured ones, and within 25% four times in five, though small ones can be far off."}, "notes": ["The gradients are for atoms at rest. Vzz is the tensor's principal value of largest size. A coupling is the size of eQVzz/h, for the isotope's tabulated quadrupole moment Q (Stone, IAEA, INDC(NDS)-0833, 2021). A site's number counts its element's sites in the structure's order."], "caution": "Some of these results are doubtful; see the notes after them.", "structure": {"cell": {"a": 7.956, "c": 5.441}, "sites": [["Nb", "4d", "1/3", "2/3", 0], ["Nb", "6g", 0.2794, 0, 0.25], ["Ga", "2b", 0, 0, 0], ["Ga", "6g", 0.6153, 0, 0.25]], "relaxed_in": "r²SCAN", "starting_structure": "a measured one from the Crystallography Open Database"}, "values": {"sites": {"Nb1": {"Vzz_1e21_V_per_m2": -3.54, "asymmetry": 0.0, "isotope": "93Nb", "quadrupole_coupling_size_MHz": 27.4, "highest_NQR_line_MHz": 4.56}, "Nb2": {"Vzz_1e21_V_per_m2": -2.35, "asymmetry": 0.33, "isotope": "93Nb", "quadrupole_coupling_size_MHz": 18.2, "highest_NQR_line_MHz": 3.0}, "Ga1": {"Vzz_1e21_V_per_m2": 2.69, "asymmetry": 0.0, "Vzz_axis": "along c (towards a neighbouring Ga)", "isotope": "69Ga", "quadrupole_coupling_size_MHz": 11.1, "highest_NQR_line_MHz": 5.57}, "Ga2": {"Vzz_1e21_V_per_m2": -4.24, "asymmetry": 0.71, "Vzz_axis": "at right angles to c", "isotope": "69Ga", "quadrupole_coupling_size_MHz": 17.5, "highest_NQR_line_MHz": 9.48}}}, "ground_state": {"method": "r²SCAN", "program": "dft", "energy_above_hull_meV_per_atom": 16, "magnetic_order": "none"}, "notes_on_the_results": {"notes": ["By Löwdin's projections, Ga1's p orbital along the axis of Vzz holds 0.72 electrons, and the two across it 0.77 each on average; Ga2's p orbital along the axis of Vzz holds 0.88 electrons, and the two across it 0.77 each on average. These counts move charge from anions to cations, so they compare only between sites with like neighbours, and to about 0.03 electron. In our tests an imbalance of under 0.2 electron followed the gradient poorly.", "At Nb1 and Nb2, a coarser mesh of k-points may change the gradient by up to a quarter, or by 0.04 × 10²¹ V/m² where it is small."]}, "run_times": {"this_property": ["r²SCAN single point with electric field gradients, 2 runs (18 atoms): 8 s (441 k-points) and 12 s (768 k-points) on 16 vCPUs (AMD EPYC).", "r²SCAN single point (18 atoms, 441 k-points): 11 s on 16 vCPUs (AMD EPYC).", "Together these used 8.3 vCPU-minutes."]}}